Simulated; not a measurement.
{"series": "Ions by the loss of H from CHClX2, in the gas", "what_changes": "the ligand X", "about": "These values are gathered from the members' own records, and the series may have further members that aren't given here. A pair of members is compared in the methods that have both. The methods disagree on it if two put it in opposite orders, each by more than any stated margin, and it's otherwise too close to tell if one is within that margin. Signs are counted likewise. A percentage is null where the mean size is within the margin. Agreement between methods doesn't show that they're right.", "quantities": [{"quantity": "the threshold at 0 K of dissociative attachment, with the electron on what is lost, in eV", "methods_and_checks": ["A threshold is the least energy that an electron has to bring for the parts at rest, with no barrier or resonance calculated, and a negative one means that the step gives out energy. Single points in PySCF, in a triple-zeta basis with diffuse functions (quadruple zeta for CCSD(T)), on ωB97X-D3(BJ) structures, with a shared spin–orbit shift and, unless the value is vertical, zero-point energy. A member may never have been made. Each ion has the lowest form that any start reached. Other isomers weren't searched for, and may lie lower. Thresholds of attachment aren't checked against measurements."], "members": [{"member": "e⁻ + CHF2Cl → CF2Cl + H⁻ (X = F)", "ωB97M-V": 3.55, "PBE0-D3(BJ)": 3.53, "r²SCAN-D4": 3.38, "B2GP-PLYP-D3(BJ)": 3.7, "CCSD(T)": 3.61}, {"member": "e⁻ + CHClBr2 → CClBr2 + H⁻ (X = Br)", "ωB97M-V": 3.2, "PBE0-D3(BJ)": 3.18, "r²SCAN-D4": 3.03, "B2GP-PLYP-D3(BJ)": 3.36, "CCSD(T)": 3.25}, {"member": "e⁻ + CHClI2 → CClI2 + H⁻ (X = I)", "ωB97M-V": 3.14, "PBE0-D3(BJ)": 3.12, "r²SCAN-D4": 2.96, "B2GP-PLYP-D3(BJ)": 3.3, "CCSD(T)": 3.16}], "agreement": {"margin": 0.05, "all methods": {"on_each_member's_sign": {"agree": 3, "disagree": 0}, "on_each_pair's_order": {"agree": 3, "disagree": 0}}, "PBE0-D3(BJ) against ωB97M-V": {"on_each_member's_sign": {"agree": 3, "disagree": 0}, "on_each_pair's_order": {"agree": 3, "disagree": 0}, "mean_difference": -0.02, "mean_absolute_difference_as_percent_of_the_mean_size": 0.6, "mean_absolute_difference_in_changes_between_members_as_percent_of_their_mean_size": 0.0}, "r²SCAN-D4 against ωB97M-V": {"on_each_member's_sign": {"agree": 3, "disagree": 0}, "on_each_pair's_order": {"agree": 3, "disagree": 0}, "mean_difference": -0.173, "mean_absolute_difference_as_percent_of_the_mean_size": 5.3, "mean_absolute_difference_in_changes_between_members_as_percent_of_their_mean_size": 2.4}, "B2GP-PLYP-D3(BJ) against ωB97M-V": {"on_each_member's_sign": {"agree": 3, "disagree": 0}, "on_each_pair's_order": {"agree": 3, "disagree": 0}, "mean_difference": 0.157, "mean_absolute_difference_as_percent_of_the_mean_size": 4.8, "mean_absolute_difference_in_changes_between_members_as_percent_of_their_mean_size": 2.4}, "CCSD(T) against ωB97M-V": {"on_each_member's_sign": {"agree": 3, "disagree": 0}, "on_each_pair's_order": {"agree": 3, "disagree": 0}, "mean_difference": 0.0433, "mean_absolute_difference_as_percent_of_the_mean_size": 1.3, "mean_absolute_difference_in_changes_between_members_as_percent_of_their_mean_size": 9.8}}}, {"quantity": "the threshold at 0 K of dissociative ionisation, in eV", "methods_and_checks": ["A threshold is the least energy that an electron has to bring for the parts at rest, with no barrier or resonance calculated, and a negative one means that the step gives out energy. Single points in PySCF, in a triple-zeta basis with diffuse functions (quadruple zeta for CCSD(T)), on ωB97X-D3(BJ) structures, with a shared spin–orbit shift and, unless the value is vertical, zero-point energy. A member may never have been made. Each ion has the lowest form that any start reached. Other isomers weren't searched for, and may lie lower. The check that follows covers only the members that are marked as within it. On 16 measured thresholds of dissociative ionisation (of halomethanes, three hydrides and three carbonyls), ωB97M-V is off by a mean of 0.25 eV (2.1%), which passes the limit of 3% that was set beforehand, as do its trends."], "members": [{"member": "e⁻ + CHF2Cl → CF2Cl⁺ + H + 2 e⁻ (X = F)", "note": "It's within the check.", "ωB97M-V": 12.69, "PBE0-D3(BJ)": 12.65, "r²SCAN-D4": 12.62, "B2GP-PLYP-D3(BJ)": 12.72, "CCSD(T)": 12.83}, {"member": "e⁻ + CHClBr2 → CClBr2⁺ + H + 2 e⁻ (X = Br)", "note": "It's within the check.", "ωB97M-V": 11.81, "PBE0-D3(BJ)": 11.66, "r²SCAN-D4": 11.58, "B2GP-PLYP-D3(BJ)": 11.69, "CCSD(T)": 11.87}, {"member": "e⁻ + CHClI2 → CClI2⁺ + H + 2 e⁻ (X = I)", "note": "It's within the check.", "ωB97M-V": 11.54, "PBE0-D3(BJ)": 11.34, "r²SCAN-D4": 11.23, "B2GP-PLYP-D3(BJ)": 11.33, "CCSD(T)": 11.5}], "agreement": {"margin": 0.05, "all methods": {"on_each_member's_sign": {"agree": 3, "disagree": 0}, "on_each_pair's_order": {"agree": 3, "disagree": 0}}, "PBE0-D3(BJ) against ωB97M-V": {"on_each_member's_sign": {"agree": 3, "disagree": 0}, "on_each_pair's_order": {"agree": 3, "disagree": 0}, "mean_difference": -0.13, "mean_absolute_difference_as_percent_of_the_mean_size": 1.1, "mean_absolute_difference_in_changes_between_members_as_percent_of_their_mean_size": 13.9}, "r²SCAN-D4 against ωB97M-V": {"on_each_member's_sign": {"agree": 3, "disagree": 0}, "on_each_pair's_order": {"agree": 3, "disagree": 0}, "mean_difference": -0.203, "mean_absolute_difference_as_percent_of_the_mean_size": 1.7, "mean_absolute_difference_in_changes_between_members_as_percent_of_their_mean_size": 20.9}, "B2GP-PLYP-D3(BJ) against ωB97M-V": {"on_each_member's_sign": {"agree": 3, "disagree": 0}, "on_each_pair's_order": {"agree": 3, "disagree": 0}, "mean_difference": -0.1, "mean_absolute_difference_as_percent_of_the_mean_size": 1.0, "mean_absolute_difference_in_changes_between_members_as_percent_of_their_mean_size": 20.9}, "CCSD(T) against ωB97M-V": {"on_each_member's_sign": {"agree": 3, "disagree": 0}, "on_each_pair's_order": {"agree": 3, "disagree": 0}, "mean_difference": 0.0533, "mean_absolute_difference_as_percent_of_the_mean_size": 0.7, "mean_absolute_difference_in_changes_between_members_as_percent_of_their_mean_size": 15.7}}}, {"quantity": "the threshold at 0 K of dissociative attachment, with the electron on what remains, in eV", "methods_and_checks": ["A threshold is the least energy that an electron has to bring for the parts at rest, with no barrier or resonance calculated, and a negative one means that the step gives out energy. Single points in PySCF, in a triple-zeta basis with diffuse functions (quadruple zeta for CCSD(T)), on ωB97X-D3(BJ) structures, with a shared spin–orbit shift and, unless the value is vertical, zero-point energy. A member may never have been made. Each ion has the lowest form that any start reached. Other isomers weren't searched for, and may lie lower. Thresholds of attachment aren't checked against measurements."], "members": [{"member": "e⁻ + CHF2Cl → CF2Cl⁻ + H (X = F)", "ωB97M-V": 2.23, "PBE0-D3(BJ)": 2.31, "r²SCAN-D4": 2.18, "B2GP-PLYP-D3(BJ)": 2.27, "CCSD(T)": 2.29}, {"member": "e⁻ + CHClBr2 → CClBr2⁻ + H (X = Br)", "ωB97M-V": 1.77, "PBE0-D3(BJ)": 1.71, "r²SCAN-D4": 1.55, "B2GP-PLYP-D3(BJ)": 1.72, "CCSD(T)": 1.68}, {"member": "e⁻ + CHClI2 → CClI2⁻ + H (X = I)", "ωB97M-V": 1.63, "PBE0-D3(BJ)": 1.52, "r²SCAN-D4": 1.36, "B2GP-PLYP-D3(BJ)": 1.55, "CCSD(T)": 1.52}], "agreement": {"margin": 0.05, "all methods": {"on_each_member's_sign": {"agree": 3, "disagree": 0}, "on_each_pair's_order": {"agree": 3, "disagree": 0}}, "PBE0-D3(BJ) against ωB97M-V": {"on_each_member's_sign": {"agree": 3, "disagree": 0}, "on_each_pair's_order": {"agree": 3, "disagree": 0}, "mean_difference": -0.03, "mean_absolute_difference_as_percent_of_the_mean_size": 4.4, "mean_absolute_difference_in_changes_between_members_as_percent_of_their_mean_size": 31.7}, "r²SCAN-D4 against ωB97M-V": {"on_each_member's_sign": {"agree": 3, "disagree": 0}, "on_each_pair's_order": {"agree": 3, "disagree": 0}, "mean_difference": -0.18, "mean_absolute_difference_as_percent_of_the_mean_size": 9.6, "mean_absolute_difference_in_changes_between_members_as_percent_of_their_mean_size": 36.7}, "B2GP-PLYP-D3(BJ) against ωB97M-V": {"on_each_member's_sign": {"agree": 3, "disagree": 0}, "on_each_pair's_order": {"agree": 3, "disagree": 0}, "mean_difference": -0.03, "mean_absolute_difference_as_percent_of_the_mean_size": 3.0, "mean_absolute_difference_in_changes_between_members_as_percent_of_their_mean_size": 20.0}, "CCSD(T) against ωB97M-V": {"on_each_member's_sign": {"agree": 3, "disagree": 0}, "on_each_pair's_order": {"agree": 3, "disagree": 0}, "mean_difference": -0.0467, "mean_absolute_difference_as_percent_of_the_mean_size": 4.6, "mean_absolute_difference_in_changes_between_members_as_percent_of_their_mean_size": 28.3}}}]}